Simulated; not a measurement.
{"formula": "Ag2SnF7", "space_group": "C2/c", "property": "lattice thermal conductivity", "of": {"temperature_K": 600}, "method": {"name": "the phonons' Boltzmann equation with three-phonon, four-phonon and isotope scattering but none by spins, and wave-like tunnelling between branches, on forces from r²SCAN", "program": "The DFT code, phono3py 4.13 and FourPhonon 1.3, with our own scripts for the force constants", "known_error": "In our tests near 300 K, some in PBEsol, crystals that were too anharmonic for this method or had imaginary modes came out at 0.3 to 4 times the measured value."}, "notes": ["The crystal is taken as perfectly ordered, and any mixing of its elements on one kind of site, as in a solid solution, would usually lower the conductivity, and greatly if their masses differ widely.", "The forces are those of the ferromagnetic state that was calculated, at 0 K. Heat that the spins carry is left out, and so is their scattering of phonons. That scattering would lower the lattice's part, above all where the spins are disordered. In our test at 300 K, MnF₂, MnO and MnTe, and NiO and Fe₂O₃ with a U, came out at 0.7 to 1.4 times their measured conductivities, but Cr₂O₃ at 3.4 times.", "Wavevectors q are in the reciprocal axes of the conventional cell.", "The values leave out spin–orbit coupling.", "The remaining notes are on the crystal's structure and ground state.", "r²SCAN can choose the wrong magnetic order, or give one to a crystal that really has none."], "caution": "Some of these results are doubtful; see the notes after them.", "structure": {"cell": {"a": 11.772, "b": 6.48, "c": 8.548, "beta": 124.18}, "sites": [["Ag", "8f", 0.1929, 0.0708, 0.2923], ["Sn", "4e", 0, 0.6336, 0.25], ["F", "4e", 0, 0.9729, 0.25], ["F", "8f", 0.1423, 0.2989, 0.0184], ["F", "8f", 0.1311, 0.3923, 0.3306], ["F", "8f", 0.1192, 0.2778, 0.6569]], "relaxed_in": "r²SCAN", "starting_structure": "a calculated one from the Alexandria database"}, "values": {"conductivity_W_per_m_K": null}, "ground_state": {"method": "r²SCAN", "program": "dft", "energy_above_hull_meV_per_atom": 28, "magnetic_order": "ferromagnetic", "kind_of_order_is_decided_in_this_method": false}, "notes_on_the_results": {"notes": ["The conductivity isn't settled, since at 600 K the calculated widths of its phonons are on average 24.6% of their frequencies, counting none as over 100%, and we trust this perturbation theory only up to 8%. Without four-phonon scattering, whose calculated rates are unsure once they are so high, the mean width would be 15.0%. The fitted force constants give no imaginary phonon.", "The solution itself came to 0.84 W/(m K), as a mean over directions. That and the figures below may be far off, and count as no values. In our tests, crystals that were too anharmonic mostly came out at 0.4 to 0.9 times their measured conductivities, but CuI at 4 times. The force constants were fitted to the forces in 70 randomly displaced supercells, with Born charges found by perturbation theory with PBEsol+U, on the crystal as relaxed in that, with a U of 5 eV on Ag.", "By direction, the solution came to 1.27 W/(m K) along a, 0.69 along b and 0.64 along c, and its principal values are 0.52, 0.69 and 1.30. The lowest lies 12° from the normal to a and b.", "The heat capacity is 2.96 MJ/(m³ K). In displacements as large as classical thermal motion's, the cubic forces are 28% of the harmonic ones. The strongest bonds set that figure, which says little of a loosely held atom. Over all the modes, most of which carry little heat, the phonons' widths are on average 24.6% of their frequencies, and would be 15.0% without four-phonon scattering. Four-phonon collisions make 37% of the scattering of those that carry the heat.", "Half of the heat is carried by phonons below 47 cm⁻¹, and nine tenths below 304, in a spectrum that reaches 567 and whose widest gap runs from 491 to 528. Half is carried by free paths of over 0.60 nm, in modes that hold 1.9% of the heat capacity. Half is carried by phonons that are faster than 1.6 km/s, and half by those that live longer than 0.38 ps. These medians follow whichever modes still carry the heat, so more scattering can raise them. Those figures are of the mean over directions. In the worst one, half of the heat is carried by modes that hold 0.94% of the heat capacity, and the carriers' velocities have a median component that way of 0.97 km/s, and their lifetimes a median of 0.50 ps. In the best, those are 1.5%, 1.5 km/s and 0.28 ps.", "By frequency, in steps of 50 cm⁻¹ from zero, the shares of the heat are 52, 12, 11, 6, 3, 6, 3 and 3%, with 4% above 400. By branch, counted from the lowest at each wavevector, the first 6 carry 18, 22, 10, 4, 1 and 1%, and the other 54 together 44%.", "These are the 8 modes with the largest shares of the heat on this mesh of 350 wavevectors, each with its number of equivalent wavevectors, its frequency, speed and lifetime, and their joint share: branch 3 at q = (1/5, 0, −1/5), ×2, 28 cm⁻¹, 4.1 km/s, 2.3 ps, 3.5%; branch 2 at q = (1/5, 0, 0), ×2, 15 cm⁻¹, 2.3 km/s, 8.0 ps, 3.2%; branch 1 at q = (1/5, 0, −1/5), ×2, 13 cm⁻¹, 2.1 km/s, 5.1 ps, 2.0%; branch 2 at q = (1/5, 1/7, 0), ×4, 22 cm⁻¹, 2.1 km/s, 3.1 ps, 2.0%; branch 2 at q = (0, 1/7, 0), ×2, 15 cm⁻¹, 1.9 km/s, 5.9 ps, 1.9%; branch 2 at q = (1/5, 1/7, −1/5), ×4, 21 cm⁻¹, 2.1 km/s, 2.6 ps, 1.7%; branch 1 at q = (1/5, 1/7, 0), ×4, 16 cm⁻¹, 1.9 km/s, 2.8 ps, 1.4%; branch 1 at q = (0, 0, 1/5), ×2, 14 cm⁻¹, 1.7 km/s, 5.3 ps, 1.3%. The modes nearest Γ also stand for the longer waves that the mesh misses, so their shares, and those of the lowest frequencies, depend on the mesh. The four-phonon rates are sampled at random, so the lifetime and share of a mode that is scattered mostly that way can be far off.", "It would be 18% higher without four-phonon scattering, the same with one isotope of each element, and the same by relaxation times. Tunnelling between modes gives 78% of it, or 0.65 W/(m K), which is left out of the shares of the heat above. Our own correction for the longest sound waves, which phono3py's mesh samples poorly, gives 3% of the conductivity. In grains of 100 nm, whose walls scatter every phonon, it is 0.83 W/(m K), or 99% as much. That includes 0.65 W/(m K) of tunnelling, which was calculated again with the walls' scattering added to the modes' widths. Of the heat in those grains, tunnelling aside, half is carried below 49 cm⁻¹ and nine tenths below 308, and the lowest three branches carry 48%. With tunnelling, the conductivity within such a grain is 1.26 W/(m K) along a, 0.69 along b and 0.63 along c. Tunnelling isn't calculated again for the mean values without four-phonon scattering and with one isotope of each element, but is held at 0.65 W/(m K).", "By the fitted force constants, the lowest optical mode at Γ is 32 cm⁻¹, moving the atoms mostly along a, with 68% of its kinetic energy on Ag, 20% on F and 12% on Sn; and the lowest mode of the waves that double the cell, at q = (0, 0, 1/2), is 27 cm⁻¹, moving the atoms mostly along a, with 60% of its kinetic energy on Ag, 21% on Sn and 18% on F. Under 40 cm⁻¹ the fit can be off by tens of cm⁻¹, and can hide a weak instability. A mode can be low because its atoms are heavy, so these shares needn't show which atom is held most loosely.", "At 600 K its phonons are strongly damped. Heat then also shifts their frequencies, which is left out, and can change the value by a third or more.", "A separate calculation of its harmonic spectrum, by frozen waves, found no imaginary mode at its own wavevectors.", "The remaining notes are on the crystal's structure and ground state.", "The magnetic order is undecided, since the lowest states are too close to rank with confidence.", "The gap depends on the order: in r²SCAN and on the same k-points, another state, with opposed spins and no net moment, has a gap that is 0.06 eV wider.", "Without a U, the gap in r²SCAN of a compound with moments on an open d shell can be several times too narrow."]}, "run_times": {"this_property": ["Drawing of randomly displaced supercells: 2 s on 4 vCPUs (AMD EPYC).", "r²SCAN single point, 74 runs (spin-polarised): from 47 s (60 atoms, 24 k-points) to 3.5 min (100 atoms, 32 k-points) on 16 vCPUs (AMD EPYC), summing to 2.1 h.", "PBEsol+U single point, 4 runs (20 atoms, spin-polarised): from 10 s (24 k-points, light settings) to 16 s (36 k-points) on 4 vCPUs (AMD EPYC), summing to 49 s.", "PBEsol+U single point, 2 runs (20 atoms, spin-polarised): 19 s (160 k-points) and 25 s (192 k-points) on 16 vCPUs (AMD EPYC).", "PBEsol+U search for the lowest filling of the orbitals, 2 runs (20 atoms, 12 k-points, spin-polarised, light settings): 10 s to 2.9 min each on 4 vCPUs (AMD EPYC).", "PBEsol+U relaxation (20 atoms, 72 k-points, spin-polarised, 7 steps): 23 s on 16 vCPUs (AMD EPYC).", "PBEsol+U single point with band energies, 3 runs (20 atoms, 160 k-points, spin-polarised): from 16 s (bands at 10 k-points) to 34 s (bands at 140 k-points) on 16 vCPUs (AMD EPYC), summing to 68 s.", "PBEsol+U DFPT permittivity and Born charges with their ground state (20 atoms, 160 k-points, further k-points of its own for the field's response, spin-polarised): 3.3 min on 16 vCPUs (AMD EPYC).", "phono3py and FourPhonon, phonon Boltzmann transport with three-phonon scattering and randomly sampled four-phonon processes, after a fit of force constants to given forces (20 atoms, 350 three-phonon q-points): 5.7 min on 16 vCPUs (AMD EPYC).", "Together these used 36 vCPU-hours."]}}